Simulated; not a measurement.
{"formula": "SbN2F5", "space_group": "Immm", "property": "surface energy and band edges", "of": {"face": "(0 0 1)", "termination": "2 F, with SbN2F at 1.32 Å beneath it as cut"}, "method": {"name": "r²SCAN+rVV10 on a slab, with HSE06 for the band edges that are marked so", "program": "dft", "known_error": "In our tests on ten faces, ionisation energies were on average 0.4 eV off in HSE06 and 0.8 in r²SCAN, and up to 1.1 and 1.7 too low (MgO), and seven faces' affinities 0.3 and 0.4 eV off on average, and up to 0.9 and 1.2; the surface energy is untested."}, "notes": ["Layers, chains or molecules can stay where the learned potential left them, with forces under the limit, so the outer atoms' moves are unsure.", "The cut breaks no bond between nearest neighbours.", "The slab is bare and stoichiometric. A learned potential (PET-OMat) chose its cut and starting positions, from which r²SCAN+rVV10 relaxed it, with its middle held. A reconstruction may have been missed.", "The values leave out spin–orbit coupling.", "The remaining notes are on the crystal's structure and ground state.", "The gap of a halide in r²SCAN+rVV10 is typically 25 to 35% too narrow, by our tests."], "caution": "The crystal's structure or ground state is in some doubt; see the notes after the results.", "values": {"surface_energy_J_per_m2": 0.07, "ionisation_energy_eV": 10.77, "electron_affinity_eV": 5.61, "ionisation_energy_hse06_eV": 11.85, "electron_affinity_hse06_eV": 5.34, "gap_at_face_eV": 5.16, "tensile_surface_stress_averaged_over_directions_N_per_m": 0.0, "outer_atoms_move_out_from_slab_middle_A": {"F": 0.01}}, "structure": {"cell": {"a": 4.052, "b": 7.412, "c": 8.667}, "sites": [["Sb", "2a", 0, 0, 0], ["N", "4h", 0, 0.0738, 0.5], ["F", "2b", 0, 0.5, 0.5], ["F", "8l", 0, 0.1759, 0.1521]], "relaxed_in": "r²SCAN+rVV10", "starting_structure": "a calculated one from the Alexandria database", "slab": {"atoms": 40, "thickness_A": 21.7, "surface_cell": {"a": 4.05, "b": 7.41, "gamma": 90.0}}}, "ground_state": {"method": "r²SCAN+rVV10", "program": "dft", "energy_above_hull_meV_per_atom": 21, "magnetic_order": "none"}, "notes_on_the_results": {"notes": ["The remaining notes are on the crystal's structure and ground state.", "The crystal's relaxation began in space group C2/m with 8 atoms in the primitive cell, and ended within 0.03 Å of the higher symmetry of space group Immm.", "Learned potentials relaxed some other structures of this formula and put them higher, and DFT didn't calculate them, so one may still be lower."]}, "run_times": {"this_property": ["The learned potential PET-OMat, first guess at the structure, which DFT may not use (8 atoms): 8 s on 4 vCPUs (AMD EPYC).", "The learned potential PET-OMat, screening and relaxations of candidate slabs, 3 runs (at most 128 atoms): from 1.8 min (1 face) to 7.0 min (12 faces) on 16 vCPUs, summing to 11 min.", "r²SCAN+rVV10 relaxation in a fixed cell, 6 runs (cell with vacuum): from 7 s (24 atoms, 12 k-points, 7 steps) to 23 s (40 atoms, 8 k-points, 2 steps) on 16 vCPUs, summing to 84 s.", "r²SCAN+rVV10 single point, 8 runs: from 6 s (8 atoms, 5×5×5 k-mesh) to 23 s (24 atoms, 9 k-points, cell with vacuum) on 4 vCPUs (Intel Xeon), summing to 2.0 min.", "r²SCAN+rVV10 single point, 5 runs (cell with vacuum): from 5 s (40 atoms, 15 k-points) to 25 s (32 atoms, 25 k-points) on 16 vCPUs, summing to 70 s.", "r²SCAN+rVV10 single point with band energies, 3 runs (cell with vacuum): from 26 s to 53 s (both of those: 40 atoms, 15 k-points, bands at 26 k-points) on 16 vCPUs (Intel Xeon), summing to 2.0 min.", "r²SCAN+rVV10 single point with band energies, 2 runs (8 atoms, bands at 1 k-point): 5 s (45 k-points) and 5 s (75 k-points) on 4 vCPUs (Intel Xeon).", "HSE06 single point with band energies (8 atoms, 45 k-points, bands at 1 k-point): 3 s on 16 vCPUs (AMD EPYC).", "HSE06 single point, 3 runs (24 atoms, cell with vacuum): from 29 s (6 k-points) to 44 s (9 k-points) on 16 vCPUs (Intel Xeon), summing to 1.9 min.", "Together these used 4.8 vCPU-hours.", "These runs were for 3 cuts of its faces together."]}}